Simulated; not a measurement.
{"formula": "Rb3CrF6", "space_group": "Fm-3m", "property": "orbital make-up of the electronic states", "method": {"name": "r²SCAN+U (U = 1 eV on Cr), with Löwdin's projections of the states", "program": "our DFT code", "known_error": "In our tests on eleven compounds of Cr to Ni, VASP's U, which acts on other orbitals than our DFT code's, gave the d states 1 to 9 points more of the valence edge, in one made the lowest empty state another band's, and moved the d states' centre up by up to 0.4 eV and the anion's p down by up to 0.6 in the five where those were compared, while another choice of orbitals often changes a share by 10 to 60% of itself."}, "notes": ["Our DFT code projects the states on free atoms' orbitals, made orthogonal by Löwdin's method, and our own script averages over energy, so counts and shares are approximate.", "A shell's centre is the mean energy of the middle 80% of its filled states, over all its element's atoms, and its marks are the means around their 10% and 90% points. Its count includes its share of the bonds, so a formally empty shell has one too.", "What a shell has below the lowest energy that is counted, as in the 2s bands of N, O and F, is left out, so its count can be short.", "Energies are from the valence-band top, and states are counted down to −12 eV, or −17 for Rb 4p. A shell may have gaps between its marks, so its centre is a mean and needn't be a level. Weight in a distant band can pull a mark far out, and the centre too.", "The U lowers the filled states of the shell that it acts on and raises the empty ones, so these figures depend on its size.", "The shares of the highest filled and the lowest empty state are means over any states that are degenerate with them. Those within 0.3 eV can differ, since a flatter band nearby can outweigh that state.", "The rest of the states lies in shells that aren't named, such as most elements' outer s, or in no orbital, as between the atoms. Most metals' empty p shells aren't projected on, so their neighbours' counts and shares take in part of that weight.", "These states are calculated without spin–orbit coupling, which would split Rb 4p.", "The remaining notes are on the crystal's structure and ground state.", "In our tests on five chlorides and bromides, the gap in r²SCAN with a U was up to 1.5 eV too narrow. We have tested no fluoride, whose gap may be several eV too narrow.", "r²SCAN+U can choose the wrong magnetic order, or give one to a crystal that really has none."], "caution": "The crystal's structure or ground state is in some doubt; see the notes after the results.", "structure": {"cell": {"a": 9.035}, "sites": [["Rb", "4a", 0, 0, 0], ["Rb", "8c", 0.25, 0.25, 0.25], ["Cr", "4b", 0.5, 0.5, 0.5], ["F", "24e", 0.2884, 0, 0]], "relaxed_in": "r²SCAN+U (U = 1 eV on Cr)", "starting_structure": "a calculated one from the Materials Cloud three-dimensional crystals database, as copied in the data set Massive Atomic Diversity"}, "values": {"filled_shells": {"Rb 4p": {"electrons_per_atom": 6.0, "centre_eV": -9.53, "lower_mark_eV": -9.9, "upper_mark_eV": -8.8}, "Cr 3d": {"electrons_per_atom": 3.9, "centre_eV": -1.97, "lower_mark_eV": -4.6, "upper_mark_eV": 0.0}, "F 2p": {"electrons_per_atom": 5.7, "centre_eV": -3.44, "lower_mark_eV": -4.6, "upper_mark_eV": -2.5}}, "shares_within_0.3_eV_of_the_valence_band_top_percent": {"Cr 3d": 70, "F 2p": 26, "the rest": 4}, "shares_within_0.3_eV_of_the_conduction_band_bottom_percent": {"Cr 3d": 73, "F 2p": 19, "the rest": 7}, "shares_of_the_highest_filled_state_percent": {"Cr 3d": 70, "F 2p": 27, "the rest": 3}, "shares_of_the_lowest_empty_state_percent": {"Cr 3d": 74, "F 2p": 17, "the rest": 10}, "other_spins_edge_below_the_valence_band_top_eV": 2.41, "other_spins_edge_above_the_conduction_band_bottom_eV": 0.56, "top_and_bottom_have_opposite_spins": false}, "ground_state": {"method": "r²SCAN+U", "program": "our DFT code", "energy_above_hull_meV_per_atom": 13, "magnetic_order": "ferromagnetic", "kind_of_order_is_decided_in_this_method": false}, "notes_on_the_results": {"notes": ["The highest energy at which Rb 4p holds most of the states is −8.87 eV, and the next band begins 3.85 eV above that.", "The remaining notes are on the crystal's structure and ground state.", "The crystal lies 13 meV per atom above another structure of this formula, one built by analogy with a form of Na₃CrF₆, in space group P2_1/c.", "The magnetic order is undecided, since the lowest states are too close to rank with confidence."]}, "run_times": {"this_property": ["Our DFT code, r²SCAN+U single point with density of states (10 atoms, 5×5×5 k-mesh, 11×11×11 k-mesh for the density of states, spin-polarised): 13 s on 16 vCPUs (AMD EPYC)."]}}